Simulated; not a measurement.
{"formula": "YSF", "space_group": "P4/nmm", "property": "point defect", "of": {"defect": "interstitial S"}, "method": {"name": "HSE06 supercell at one k-point, with the atoms held where r²SCAN left them after a search in PBEsol, and corrected for its size", "program": "VASP 6.6.1, with our DFT code for the band gap and the permittivities, our DFT code for the step to the valence-band top, and pydefect 0.10.1 for the correction", "known_error": "This sort of defect wasn't checked systematically, but donors' levels deeper than 0.1 eV were 0.3 eV from measured ones on average, and anion vacancies' 0.5 eV. Any check of this hybrid's levels against measurement, here or in the notes, used r²SCAN's step from the supercell's highest filled level to the valence-band top. None was repeated with the hybrid's own step, which is used here. That step is calculated in our DFT code, and is taken to be the same in VASP."}, "notes": ["Charges from +4 to −2 were calculated, in a supercell of 48 atoms whose images lie 10.2 Å apart. There, at one mean-value k-point, away from Γ, VASP relaxed 32 defect structures with PBEsol, and then, with r²SCAN, the best at each charge that the defect held. A relaxation stops, often at its first step in the second functional, once it is predicted to gain under 4 meV more in the first or 8 meV in the second, and that gain is counted. One that runs out of steps may have up to 50 meV left. The size correction (after Kumagai and Oba) uses a static permittivity of 14.4 to 16.1 by axis.", "Only its likeliest places were calculated, so a lower one may have been missed. Only the nearest neighbours are listed, so longer bonds may be left out.", "The remaining notes are on the crystal's structure and ground state.", "The gap in r²SCAN is typically 20 to 30% too narrow, by our tests."], "caution": "Some of these results are doubtful; see the notes after them.", "structure": {"origin_choice": 2, "cell": {"a": 3.777, "c": 6.822}, "sites": [["Y", "2c", 0.25, 0.25, 0.227], ["S", "2c", 0.25, 0.25, 0.6457], ["F", "2a", 0.75, 0.25, 0]], "relaxed_in": "r²SCAN", "starting_structure": "a calculated one from the Materials Project"}, "values": {"host_band_gap_eV": 2.28, "stable_charges": [4, 2, 0], "further_charges_may_be_stable": true, "transition_levels": [{"charges": "+4/+2", "above_valence_band_eV": 0.23, "below_conduction_band_eV": 2.05}, {"charges": "+2/0", "above_valence_band_eV": 0.7, "below_conduction_band_eV": 1.58}]}, "ground_state": {"method": "r²SCAN", "program": "our DFT code", "energy_above_hull_meV_per_atom": 0, "magnetic_order": "none"}, "notes_on_the_results": {"notes": ["VASP then ran HSE06 on five of the defect's structures and on the perfect cell, with the atoms held. Those are the states that were stable in r²SCAN or might become so, and the hybrid hasn't tested any other charge. The valence-band top is the perfect cell's highest level, moved by HSE06's own step from its k-point to the true top, and the gap of 2.3 eV is HSE06's by our DFT code. The step from the perfect cell's highest filled level to the valence-band top is 0.21 eV, by two HSE06 runs in our DFT code on r²SCAN's structures: the perfect supercell at its one k-point, and the crystal's own cell on a k-mesh. Having only one k-point shifts that level, usually downwards through the exact exchange, and counting the step from it cancels that error.", "As the Fermi level rises through the gap, the defect's charge goes from +4 to +2, then 0. (+4/+2) lies 0.23 eV above the valence-band top and 2.05 eV below the conduction-band bottom. It takes more than one electron at once, but there the charge +3 lies 0.04 eV higher, so near that a negative U isn't shown. (+2/0) lies 0.70 eV above the valence-band top and 1.58 eV below the conduction-band bottom. It takes more than one electron at once, but there the charge +1 lies 0.02 eV higher, so near that a negative U isn't shown. No negative state was found to be stable in the gap.", "Counting from the valence-band top, the study from r²SCAN's energies, in the same gap, has (+4/+3) at 0.05 eV; (+3/+2) at 0.26 eV; (+2/+1) at 0.59 eV; (+1/0) at 0.82 eV. That study's figures are by VASP.", "At a charge of 0, it has 2 S at 2.01 to 2.39 Å, and one S atom has moved 0.8 Å away from it. At a charge of +2, it has 2 S at 2.01 to 2.06 Å, and one Y atom has moved 0.8 Å away from it. At a charge of +4, it has 2 S at 2.02 to 2.05 Å, and one S atom has moved 0.9 Å off its site.", "That near the valence-band top, and at so high a charge, (+4/+2) may not lie in the gap at all, given the error of the correction for the cell's size. The search stops at a charge of +4, though the defect has more electrons to lose. So a level may be missing where the Fermi level is low.", "The remaining notes are on the crystal's structure and ground state.", "Only estimates put some other structures of this formula higher, so one may still be lower. They rest partly on a stored DFT result in our DFT code's r²SCAN, and partly on a structure that a learned potential relaxed, and DFT didn't."]}, "run_times": {"this_property": ["Our DFT code, r²SCAN single point (6 atoms, 100 k-points): 4 s on 4 vCPUs (AMD EPYC).", "Our DFT code, HSE06 single point (6 atoms, 108 k-points): 10 s on 16 vCPUs (AMD EPYC).", "Our DFT code, r²SCAN single point with band energies (6 atoms, 216 k-points, bands at 4 k-points): 6 s on 4 vCPUs (AMD EPYC).", "Our DFT code, r²SCAN DFPT Γ-point phonons, permittivity and Born charges with their ground state (6 atoms, 150 k-points, further k-points of its own for the field's response): 30 s on 4 vCPUs (AMD EPYC).", "pydefect, finite-size charge corrections, 33 runs: 2 to 3 s each on 4 vCPUs, summing to 76 s.", "Our DFT code, HSE06 single point of the perfect supercell for the step to the valence-band top (48 atoms, 1 k-point): 30 s on 16 vCPUs (Intel Xeon).", "Our DFT code, HSE06 single point with band edges for the step to the valence-band top (6 atoms, 196 k-points): 25 s on 16 vCPUs (Intel Xeon).", "Its runs, timed or not, include those on the perfect crystal, and the semilocal search for the defect's structures."]}}